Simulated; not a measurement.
{"formula": "TlAlSn2F8", "space_group": "P-1", "property": "Bader charges", "method": {"name": "r²SCAN, with Bader's analysis of the density", "program": "our DFT code", "known_error": "In our tests on over 100 crystals, our DFT code's and VASP's mean charges of an element differed by 0.01 e in the median, and by about 0.3 e at most, in perchlorates, where our DFT code's match a calculation with all the electrons."}, "notes": ["Sites are numbered by element in the order of the structure's list, and are given only where an element's atoms differ by 0.05 e or more.", "A Bader charge is not an oxidation state: in a salt it's usually smaller, and in an alloy it also counts how the atoms share the space.", "Our own script averages the atoms' charges, and gives any maximum of the density on a bond between two like atoms of a non-metal or metalloid to those atoms.", "The values leave out spin–orbit coupling.", "The remaining notes are on the crystal's structure and ground state.", "Without spin–orbit coupling, the gap in r²SCAN of a halide of Tl or Pb is typically about 10% too narrow.", "With spin–orbit coupling a gap in r²SCAN is usually too narrow, so it needn't be nearer the real one than the gap without."], "caution": "The crystal's structure or ground state is in some doubt; see the notes after the results.", "structure": {"cell": {"a": 4.925, "b": 6.454, "c": 7.395, "alpha": 67.69, "beta": 63.18, "gamma": 83.08}, "sites": [["Tl", "1a", 0, 0, 0], ["Al", "1b", 0, 0, 0.5], ["Sn", "2i", 0.4896, 0.4348, 0.2602], ["F", "2i", -0.0288, 0.7688, 0.4294], ["F", "2i", 0.3453, 0.1283, 0.2499], ["F", "2i", 0.2234, 0.8427, 0.6396], ["F", "2i", 0.2151, 0.5616, 0.0652]], "relaxed_in": "r²SCAN", "starting_structure": "a calculated one from the Alexandria database"}, "values": {"mean_charges_e": {"Tl": 0.89, "Al": 2.64, "Sn": 1.61, "F": -0.84}, "charges_of_unlike_sites_e": {"F1": -0.87, "F2": -0.85, "F3": -0.86, "F4": -0.8}, "mean_basin_volumes_Å3": {"Tl": 30.5, "Al": 3.0, "Sn": 23.4, "F": 14.2}}, "ground_state": {"method": "r²SCAN", "program": "our DFT code", "energy_above_hull_meV_per_atom": 20, "magnetic_order": "none"}, "notes_on_the_results": {"notes": ["The remaining notes are on the crystal's structure and ground state.", "The crystal's relaxation moved far from the starting structure."]}, "run_times": {"this_property": ["Our DFT code, r²SCAN single point with Bader charges (12 atoms, 200 k-points): 12 s on 16 vCPUs (Intel Xeon)."]}}